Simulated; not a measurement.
{"formula": "Ba4Cu3SnO9", "space_group": "Pm-3n", "property": "altermagnetism and spin splitting", "method": {"name": "r²SCAN+U (U = 3 eV on Cu)", "program": "dft", "known_error": "Its classing of a given order agreed with a second analysis for all 137 antiferromagnets in our tests, and r²SCAN overstated the largest splitting by 40% in the one metal that we set against photoemission (Yang et al., arXiv:2405.12575)."}, "notes": ["These values belong to the calculated collinear order, which may well not be the real one, and another order would have others.", "The remaining notes are on the crystal's structure and ground state.", "In our tests on ten oxides and oxychlorides of divalent Cu, the gap in r²SCAN with a U missed measured ones by 0.4 eV on average, and was from 1.0 too narrow to 0.4 too wide.", "r²SCAN+U can choose the wrong magnetic order, or give one to a crystal that really has none."], "values": {"is_altermagnet": true, "largest_spin_moment_within_a_sphere_μB": 0.57, "wave_type": "d", "mean_splitting_in_the_top_1_eV_of_filled_states_eV": 0.02, "mean_splitting_in_the_bottom_1_eV_of_empty_states_eV": 0.037, "largest_splitting_in_those_filled_states_eV": 0.379, "is_clearly_below_other_sorts_of_order": null}, "structure": {"cell": {"a": 7.987}, "sites": [["Ba", "8e", 0.25, 0.25, 0.25], ["Cu", "6b", 0, 0.5, 0.5], ["Sn", "2a", 0, 0, 0], ["O", "6c", 0.25, 0, 0.5], ["O", "12f", 0.2591, 0, 0]], "relaxed_in": "r²SCAN+U (U = 3 eV on Cu)", "starting_structure": "a calculated one from the Materials Project"}, "ground_state": {"method": "r²SCAN+U", "program": "dft", "energy_above_hull_meV_per_atom": 35, "magnetic_order": "antiferromagnetic"}, "notes_on_the_results": {"notes": ["In the calculated order, spins are opposed in 2/3 of the Cu–Cu pairs at 3.99 Å and in 2/3 at 5.65 Å. The real crystal's pattern can be another.", "It is an altermagnet, of d-wave type. No translation or inversion takes one spin's atoms to the other's, but a fourfold screw rotation does. So the two spins' bands are split, with a sign that changes across two surfaces through Γ. Of the orders that were searched, the best that isn't an altermagnet lies 43 meV per Cu higher. That compares the best order of each sort on the structure and k-points of the search's rougher runs, and so leaves out what each gains by relaxing. An order that alternates from cell to cell is no altermagnet. For each of the 5 distinct ways to double the cell, the one that is most like this order was also run, with no atom moved from this order's own relaxed structure. The lowest of those, which alternates across the (100) planes, lies 20 meV per Cu higher. The energy that is given for the best other order counts the lowest of the doubled cells too.", "The splittings leave out spin–orbit coupling, and are between each band and the same band of the other spin at its k-point. A mean splitting is over a mesh of 251 k-points that is skewed to keep off the planes where symmetry allows no splitting. The largest splitting found in the top 1 eV of the filled states is 0.38 eV, between −0.45 and −0.07 eV from the valence top, at M. Bands are paired in order of energy, which understates a splitting where they cross."]}, "run_times": {"this_property": ["r²SCAN+U single point with band energies (34 atoms, 5×5×5 k-mesh, bands at 125 k-points, spin-polarised): 1.7 min on 16 vCPUs (AMD EPYC).", "r²SCAN+U single point, 6 runs (spin-polarised): from 30 s (34 atoms, 64 k-points) to 87 s (68 atoms, 32 k-points) on 16 vCPUs, summing to 7.1 min.", "Together these used 2.3 vCPU-hours."]}}